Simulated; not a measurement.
{"formula": "BaY2Si2O7F2", "space_group": "P-1", "property": "point defect", "of": {"defect": "K on Ba's site"}, "method": {"name": "r²SCAN supercell at one k-point, searched from several starting structures in PBEsol, corrected for its size, and set against HSE06's band edges", "program": "VASP 6.6.1, with our DFT code for the band edges and the permittivity, and pydefect 0.10.1 for the correction", "known_error": "Twenty-four acceptors' levels were 0.26 eV from measured ones on average, and mostly too deep, and localised holes were up to 0.8 eV too deep; formation energies were 0.5 eV off for Schottky and Frenkel pairs, nearly all in halides, and a like calculation of neutral oxygen vacancies was 0.8 eV off."}, "notes": ["Charges from +1 to −1 were calculated, in a supercell of 84 atoms whose images lie 10.0 Å apart. There, at one mean-value k-point, away from Γ, VASP relaxed eight defect structures with PBEsol, and then, with r²SCAN, the best at each charge that the defect held. A relaxation stops, often at its first step in the second functional, once it is predicted to gain under 4 meV more in the first or 8 meV in the second, and that gain is counted. One that runs out of steps may have up to 50 meV left. The size correction (after Kumagai and Oba) uses a static permittivity of 9.1 to 10.8 by axis.", "The remaining notes are on the crystal's structure and ground state.", "The gap in r²SCAN is typically 20 to 30% too narrow, by our tests."], "caution": "Some of these results are doubtful; see the notes after them.", "values": {"host_band_gap_eV": 6.93, "stable_charges": [0, -1], "further_charges_may_be_stable": true, "transition_levels": [{"charges": "0/-1", "above_valence_band_eV": 1.36, "below_conduction_band_eV": 5.57, "kind": "hole localised at the defect"}], "formation_energy_with_fermi_level_at_valence_band_top_eV": {"0": 1.41, "-1": 2.77}, "formation_energy_with_fermi_level_in_mid_gap_eV": -0.69, "growth_for_these_energies": {"favours_the_defect": "most", "chemical_potentials_from_elements_at_0_K_eV": {"K": -2.77, "Ba": -6.24}, "in_equilibrium_with": ["O₂ gas at 1000 K and 1 bar", "solid Y₂Si₂O₇ from the Materials Project", "solid K₂YF₅ from the Materials Project", "solid Y₃Si₃O₁₀F from the Materials Project", "solid K₉Y₃Si₁₂O₃₂F₂ from the Materials Project"]}, "unpaired_electrons": {"0": 1, "-1": 0}, "capture_of_a_carrier": {"charge_before": 0, "captures": "electron", "zero_phonon_line_eV": 5.57, "relaxation_energy_eV": 1.23, "mean_phonon_energy_meV": 69, "huang_rhys_factor": 17.8, "classical_barrier_to_nonradiative_capture_eV": 3.84, "emission_peak_if_radiative_eV": 4.34, "emission_width_at_300_K_eV": 0.73}}, "structure": {"cell": {"a": 5.168, "b": 6.842, "c": 11.744, "alpha": 92.96, "beta": 102.14, "gamma": 111.48}, "sites": [["Ba", "2i", 0.094, 0.3803, 0.2497], ["Y", "2i", 0.1729, 0.2017, 0.624], ["Y", "2i", 0.3166, 0.1948, 0.9559], ["Si", "2i", 0.2722, 0.9321, 0.218], ["Si", "2i", 0.372, 0.7516, 0.5656], ["O", "2i", 0.0215, 0.2737, 0.7909], ["O", "2i", 0.1272, 0.8534, 0.5558], ["O", "2i", 0.1722, 0.0587, 0.1168], ["O", "2i", 0.2942, 0.554, 0.6399], ["O", "2i", 0.3171, 0.0689, 0.3476], ["O", "2i", 0.4253, 0.7027, 0.4395], ["O", "2i", 0.448, 0.1183, 0.7846], ["F", "2i", 0.2862, 0.8261, 0.9457], ["F", "2i", 0.346, 0.4817, 0.0705]], "relaxed_in": "r²SCAN", "starting_structure": "a measured one from the Crystallography Open Database"}, "ground_state": {"method": "r²SCAN", "program": "our DFT code", "energy_above_hull_meV_per_atom": 0, "magnetic_order": "none"}, "notes_on_the_results": {"notes": ["Aligned by the mean electrostatic potential, HSE06's valence-band top lies 0.81 eV below r²SCAN's, and its conduction-band bottom 0.28 eV above r²SCAN's, whose gap is 5.84 eV with the supercell's settings. Unless it is said below, a deep level stays put while those edges move, so its depth changes by that edge's shift.", "At the level (0/−1) the hole is localised on a single O (one with 1 Ba, 1 K, 1 Si and 1 Y neighbours). Its energy is taken from the orbital that it empties, in the distorted cell with that orbital filled, since r²SCAN would spread it out, and moves with the valence-band top from r²SCAN to HSE06. It isn't known whether the defect can turn positive, since no starting structure put a second hole into the first one's distortion.", "At a charge of −1, it has 2 F at 2.63 to 2.73 Å and 7 O at 2.71 to 3.15 Å, where Ba had 2 F at 2.62 to 2.69 Å and 7 O at 2.69 to 3.04 Å. At a charge of 0 the defect has the localised hole. 68% of its orbital is on one O, with 21% in all on two more O nearby. The first O's bond to Si, of 1.61 Å, lengthens by 0.06 Å, its bond to Y, of 2.21 Å, lengthens by 0.13 Å, its bond to K, of 2.83 Å, lengthens by 0.22 Å, and its bond to Ba, of 2.95 Å, lengthens by 0.11 Å. The O moves 0.18 Å relative to those neighbours.", "At a charge of 0 the defect can capture an electron from the conduction-band bottom, which frees 5.57 eV. The atoms then move, by 2.6 amu^½ Å in mass-weighted distance, and give 1.23 eV to phonons, so the emission peaks at 4.34 eV. Of that relaxation, 0.38 eV is the correction for the cell's size, mostly for the ions' polarisation beyond it. The motion and its forces are only those within the cell. By the forces that set off that motion, the phonons' mean energy is 69 meV, and so the Huang–Rhys factor is 18. That makes the band 0.68 eV wide at half its height in the cold, and 0.73 eV at 300 K. The two states' parabolas cross 3.8 eV up, which is the classical barrier to capture without light. Any error in HSE06's gap passes into these energies. Stiff modes rule the phonons' mean energy, so the Huang–Rhys factor is a lower bound. The electron is taken from its band's edge, though by this method it first traps itself in this crystal, by 0.59 eV, which would lower the zero-phonon line by as much. In our tests in GaN, this method's emission peaks were 0.15 to 0.9 eV too low.", "By this method a hole also traps itself in the perfect crystal, by 0.94 eV, so no more than the rest of its depth binds it to the defect.", "F₂ and O₂ are taken as no richer than at 1000 K and 1 bar, and all else is at 0 K. With the Fermi level less than 4.16 eV below the conduction-band bottom its energy is below zero, so it would form until it had pushed the Fermi level back.", "Only the nearest neighbours are listed, so longer bonds may be left out. HSE06 often makes so wide a gap too narrow, by a few tenths of an eV or, in the widest, by over 2 eV, so levels may lie further from one edge or both than is given, and one just inside the true gap may be missed. The edges' error also passes into the formation energies of charged states, and of those with a shallow or localised carrier."]}, "run_times": {"this_property": ["Our DFT code, r²SCAN single point (28 atoms, 30 k-points): 21 s on 4 vCPUs (Intel Xeon Platinum 8488C).", "Our DFT code, HSE06 single point with band energies (28 atoms, 18 k-points, bands at 1 k-point): 2.9 min on 16 vCPUs (AMD EPYC).", "Our DFT code, r²SCAN single point with band energies (28 atoms, 72 k-points, bands at 4 k-points): 14 s on 16 vCPUs (AMD EPYC).", "Our DFT code, r²SCAN DFPT Γ-point phonons, permittivity and Born charges with their ground state (28 atoms, 30 k-points, further k-points of its own for the field's response): 90 s on 16 vCPUs (AMD EPYC).", "pydefect, finite-size charge corrections, 17 runs: 2 to 3 s each on 4 vCPUs, summing to 41 s.", "Its runs, timed or not, include those on the perfect crystal, and any on an element, but not those behind its hull of competing phases."]}}